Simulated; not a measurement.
{"fragment": "TiI2", "formula": "TiI2", "face": "TiSi(210)", "about": "Part of a network of reactions for the thermal atomic layer deposition of TiSi on itself. The slab was cut from the crystal at rev-vdW-DF2's lattice (a = 6.520, b = 3.632, c = 4.994 Å), and is 8.2 Å thick, with its lowest 56% of atoms held and Si outermost. In rev-vdW-DF2 it had the lowest surface energy of 38 endings of 9 low-index faces that aren't polar, each in its smallest cell, at chemical potentials midway between those of the film's equilibria with its two neighbouring solids. In rev-vdW-DF2's tests of this slab with Cl, CO and an adatom, a finer k-mesh than the energies' moved an energy of adsorption by up to 0.005 eV (0.3%), a wider cell (where the site was the same) by 0.006 eV (0.4%), and more held layers by 0.03 eV (1.6%), where the percentages are of those energies' mean size.", "method": "Plane-wave PAW DFT. rev-vdW-DF2 made the structures and vibrations, from starts that learned potentials proposed, and r²SCAN+rVV10, optB88-vdW and RPBE are single points on those structures. optB88-vdW is close kin to rev-vdW-DF2, so their agreement shows little, and RPBE has no dispersion, so it binds large fragments too weakly. A star marks what is adsorbed. Each fragment is alone in its cell on a clean face, where a film that grows is crowded and rough. Energies are electronic, with no zero-point energy unless they say so. The slab is Ti32Si32, with its lowest 36 atoms held, in a cell of 0.97 nm² by 25 Å, with a dipole correction. Its k-mesh is 2×2 shifted for structures and 3×3 shifted for energies, which are extrapolated from a Gaussian smearing of 0.2 eV. Each energy had a search for lower electronic states. rev-vdW-DF2's also tested for a magnet, and the other methods have spin only where it found one. Free molecules and solids were relaxed in rev-vdW-DF2 too, in cells and meshes of their own, and each method has one cutoff for them and the slab. Atoms count as bonded within 1.22 times the sum of their covalent radii plus 0.1 Å, and hollows of different stacking aren't told apart. Wavenumbers are with the slab held still, so by the reduced mass the stretch of a bond to one of its atoms is too low, by up to about half where that atom is much the lighter.", "search": "The learned potential PET-MAD relaxed 112 starts, which were made by docking it at random sites. It then tried 64 changes to the lowest. Another learned potential relaxed 144 more starts. DFT relaxed 5 of the proposed structures.", "known_errors": ["Against 9 binding energies of H, O and small molecules on Ru, Rh and Ir, derived from measurements, the mean absolute error was 0.33 eV (29% of the mean size) in rev-vdW-DF2, 0.49 (43%) in r²SCAN+rVV10, 0.33 (29%) in optB88-vdW and 0.29 (25%) in RPBE. In rev-vdW-DF2, all of them were too strong. RPBE's error is mostly that of NH₃ and two alkanes, which it binds too weakly or not at all. In rev-vdW-DF2, 7 differences between them of over 0.2 eV (0.61 on average) were 25% off, and 100% had the right sign. So rev-vdW-DF2 missed our pass mark (0.2 eV and 25%, with differences under 50% off and 85% right in sign). Trends between faces are barely tested. No measured case had a halogen, a precursor or a large ligand, or was on Mo or a compound.", "In all 26 whole reactions that were checked against tabulated enthalpies (of metal halides, carbonyls and RuO₄), all four methods put the way from the gaseous precursor to the film too far uphill, by a mean 1.6 to 1.9 eV a molecule (47% to 57% of the mean size). Their spread doesn't show this error, and how it's shared among the steps is unknown.", "A random 75 early fragments were searched again, about three times as hard and from another seed. In rev-vdW-DF2 that found a state over 0.1 eV lower (3% of a mean formation energy) in 6 of them, by at most 0.8 eV. The larger ones among them had had about 50 to 65 starts on PET-MAD, where later ones have 112."], "formation_energy_eV": {"reaction": "Ti(solid) + 2 HI(g) → TiI2* + H2(g)", "rev-vdW-DF2": -4.05, "r²SCAN+rVV10": -4.25, "optB88-vdW": -4.15, "RPBE": -3.19, "range": "1.06 eV, 27% of their mean size (0.20 eV without RPBE)", "signs": "agree"}, "in_rev-vdW-DF2": {"bonded": "Ti to 2 Si and 3 Ti; I to 1 Ti (×2)", "bonds_to_the_slab_Å": {"Ti1–Si(s)": [2.44, 2.65], "Ti1–Ti(s)": [2.87, 3.21, 3.25], "I2–Ti(s)": [2.95], "I3–Ti(s)": [2.9]}, "own_bonds_Å": {"Ti1–I2": 2.67, "Ti1–I3": 2.68}, "bader_charge_e": 0.07, "bader_charges_e": {"Ti1": 1.15, "I2": -0.53, "I3": -0.56}, "work_function_eV": {"clean": 4.59, "with_it": 4.56}, "d_band_centre_of_the_bonded_atoms_when_clean_eV": 1.03, "largest_move_of_a_slab_atom_Å": 0.3, "wavenumbers_cm-1": "35 38 46 69 77 105 115 267 279", "poses_and_their_eV_above_it_on_the_structures_mesh": [["Ti to 2 Si and 3 Ti; I to 1 Ti (×2)", 0.0], ["Ti to 3 Si and 1 Ti; I to 1 Ti (×2)", 0.18], ["Ti to 1 Si and 2 Ti; I to 1 Ti (×2)", 0.2]], "structure_Å": "Ti1 0.00 0.00 1.45; I2 1.46 -1.90 2.63; I3 -1.02 2.19 2.61; Si(s) -0.36 0.18 -0.95; Ti(s) 1.94 1.31 -0.80; Ti(s) -0.89 2.55 -0.27; Ti(s) 1.36 -1.79 -0.32; Si(s) -1.28 -1.85 0.05"}, "run_times": ["a search for a fragment's poses with the learned potential PET-MAD (67 atoms): 295 s on 16 vCPUs (Intel Xeon).", "relaxations with a learned potential, and not DFT (67 atoms): 14 s on one shared H100.", "rev-vdW-DF2 relaxation of a slab, 6 runs (64 to 67 atoms): 52 to 276 s each on 16 vCPUs (AMD EPYC, Intel Xeon).", "rev-vdW-DF2 single point on a slab, with a search for lower electronic states, 3 runs (64 to 67 atoms): 60 to 227 s each on 16 vCPUs (AMD EPYC, Intel Xeon).", "r²SCAN+rVV10 single point on a slab, with a search for lower electronic states, 2 runs (64 to 67 atoms): 108 to 346 s each on 16 vCPUs (AMD EPYC, Intel Xeon).", "optB88-vdW single point on a slab, with a search for lower electronic states, 2 runs (64 to 67 atoms): 31 to 72 s each on 16 vCPUs (AMD EPYC, Intel Xeon).", "RPBE single point on a slab, with a search for lower electronic states, 2 runs (64 to 67 atoms): 23 to 32 s each on 16 vCPUs (AMD EPYC, Intel Xeon).", "rev-vdW-DF2 force constants of an adsorbate by finite differences in the DFT code (67 atoms): 139 s on 16 vCPUs (AMD EPYC)."]}